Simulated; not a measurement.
{"formula": "Tl2AlCr2Te6", "space_group": "C2/m", "property": "plasma frequency and Fermi velocity", "method": {"name": "r²SCAN+rVV10", "program": "The DFT code and BoltzTraP2 26.3.1", "known_error": "In our tests on 28 metals, its plasma frequencies missed the measured ones by 13% in the median and were mostly too high, most of all in the magnets Fe and FeSn, at 1.7 and 2.6 times the measured."}, "notes": ["BoltzTraP2 interpolated the bands from 185 irreducible k-points. The sums over the Fermi surface are at 300 K, without spin–orbit coupling. The plasma frequency is Drude's, unscreened. All electrons are taken to have one mean free path λ, which isn't calculated. Correlations that make electrons heavier are left out.", "These are the figures of the magnetic order that is given, and can change much with that order.", "The remaining notes are on the crystal's structure and ground state.", "r²SCAN+rVV10 can give a metal moments that are too large, or that the real one lacks, and can choose the wrong order."], "caution": "The crystal's structure or ground state is in some doubt; see the notes after the results.", "structure": {"cell": {"a": 6.936, "b": 12.122, "c": 8.1, "beta": 106.83}, "sites": [["Tl", "4g", 0, 0.1639, 0], ["Al", "2c", 0, 0, 0.5], ["Cr", "4h", 0, 0.3293, 0.5], ["Te", "4i", 0.2746, 0, 0.3106], ["Te", "8j", 0.2343, 0.1674, 0.6944]], "relaxed_in": "r²SCAN+rVV10", "starting_structure": "a calculated one from the Alexandria database"}, "values": {"plasma_frequency_eV": 2.09, "rms_fermi_velocity_1e5_m_per_s": 3.9, "resistivity_times_mean_free_path_1e-16_ohm_m2": 47.1, "lowest_plasma_frequency_eV": 1.95, "highest_plasma_frequency_eV": 2.25, "resistivity_times_mean_free_path_along_best_axis_1e-16_ohm_m2": 39.2, "resistivity_times_mean_free_path_along_worst_axis_1e-16_ohm_m2": 59.0, "spin_polarisation_of_current_percent": 21}, "ground_state": {"method": "r²SCAN+rVV10", "program": "dft", "energy_above_hull_meV_per_atom": 56, "magnetic_order": "ferromagnetic", "kind_of_order_is_decided_in_this_method": false}, "notes_on_the_results": {"notes": ["The plasma frequency is 2.25 eV at 4° from the normal to the bc plane, 2.07 along b and 1.95 at 4° from c, with a root mean square of 2.09.", "The resistivity times λ is 39.2 × 10⁻¹⁶ Ω m² at 2° from the normal to the bc plane, 47.0 along b and 59.0 at 2° from c, with a harmonic mean of 47.1.", "The mean plasma frequency is 1.63 eV for the majority spin and 1.31 eV for the minority spin, which add in squares. In these sums the two spins have 0.21 and 0.12 states per eV and atom, with root-mean-square velocities of 3.83 and 4.00 × 10⁵ m/s. With one relaxation time, the current's spin polarisation is 21%, in favour of the majority spin.", "The remaining notes are on the crystal's structure and ground state.", "The magnetic order is undecided, since the lowest states are too close to rank with confidence."]}, "run_times": {"this_property": ["r²SCAN+rVV10 single point with band energies, 3 runs (11 atoms, 294 k-points, spin-polarised): from 36 s (bands at 72 k-points) to 76 s (bands at 320 k-points) on 16 vCPUs (Intel Xeon), summing to 2.9 min.", "BoltzTraP2, band interpolation and Boltzmann transport, 2 runs (11 atoms, 7 bands): 2 s (72 irreducible k-points) and 2 s (185 irreducible k-points) on 4 vCPUs (AMD EPYC).", "Together these used 46 vCPU-minutes."]}}